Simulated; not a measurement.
{"formula": "CuFeCrO4", "space_group": "P4_122", "property": "band gap", "method": {"name": "HSE06, without phonons or spin–orbit coupling", "program": "dft", "known_error": "In our tests on 44 magnetic insulators of 3d metals, HSE06 missed the measured gap, mostly an edge of absorption, by 0.7 eV on average, and was usually too wide."}, "notes": ["HSE06's band edges were sought on its k-mesh, at points where the ground state's bands lie at or near their edges, and where its own levels pointed to a narrower gap. So a place that symmetry doesn't fix is usually taken from those bands, and is only rough.", "HSE06 can hold up moments and open a false gap in a compound that is really a metal, as many with one d electron or a mixed valence are.", "Coordinates of k are in the reciprocal axes of the conventional cell.", "The remaining notes are on the crystal's structure and ground state.", "r²SCAN binds monovalent Cu in oxides too weakly against divalent Cu and the metal, by about 0.1 eV for each Cu atom in our test against measurement. So it makes Cu₂O unstable against CuO and Cu, though the real one is stable.", "r²SCAN+U can choose the wrong magnetic order, or give one to a crystal that really has none."], "values": {"band_gap_eV": 2.24, "gap_type": "direct", "valence_top_at": "near k = (0, 0, 0.14)", "conduction_bottom_at": "near k = (0, 0, 0.14)", "least_direct_gap_eV": 2.24, "sizes_of_the_largest_moments_within_atomic_spheres_μB": {"Fe": 4.04, "Cr": 2.45, "Cu": 0.73, "O": 0.18}}, "structure": {"cell": {"a": 6.07, "c": 7.886}, "sites": [["Cu", "4c", 0.2553, 0.2553, 0.375], ["Fe", "4a", 0, 0.2488, 0], ["Cr", "4b", 0.5, 0.2526, 0], ["O", "8d", 0.0331, 0.2548, 0.7467], ["O", "8d", 0.2546, 0.4679, -0.0001]], "relaxed_in": "r²SCAN+U (U = 2.5 eV on Fe and 1 eV on Cr)", "starting_structure": "a calculated one from the Open Quantum Materials Database"}, "ground_state": {"method": "r²SCAN+U", "program": "dft", "energy_above_hull_meV_per_atom": 59, "band_gap_eV": 0.25, "magnetic_order": "ferrimagnetic"}, "notes_on_the_results": {"notes": ["Both edges belong to the majority spin.", "The valence bands are as high at Γ, to within 0.01 eV."]}, "run_times": {"this_property": ["HSE06 single point with band energies, 3 runs (28 atoms, 32 k-points, spin-polarised): from 1.7 min (bands at 3 k-points) to 2.5 min (bands at 6 k-points) on 16 vCPUs (AMD EPYC), summing to 6.5 min."]}}